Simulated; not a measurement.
{"formula": "ZnInGa4", "space_group": "C2/m", "property": "optical response and colour of a metal", "method": {"name": "r²SCAN", "program": "dft", "known_error": "In our tests on 21 metals, its reflectance near 633 nm missed the measured one by 4 percentage points in the median, but by 19 to 28 in copper, TiN and AuAl₂, and in an earlier test by 38 in VN."}, "notes": ["The spectrum is that of independent particles, without local fields or spin–orbit coupling. The free electrons' damping isn't calculated, but taken as 0.1 eV. The transitions between bands are smeared by 0.1 eV, and their lifetimes, which would smooth peaks and dips, are left out.", "A reflectance is a flat surface's at normal incidence, and the colour is that of its mirror reflection in daylight. They and ε are means over polarisations. The film is free-standing and has that mean ε, and the sunlight is AM1.5G. The sphere is far smaller than the wavelength, and a value for a range is a mean over photon energy.", "The lowest plasmon is taken as the first energy at which ε₁ rises through zero with an ε₂ under 2, or under 5 if that zero is sharp. The strongest peak of energy loss can lie far higher. Over 8 eV ε₁ often grazes zero, so the plasmon can be many eV wide, and another zero could have counted. Its energy hasn't been tested against measurement."], "caution": "The crystal's structure or ground state is in some doubt; see the notes after the results.", "structure": {"cell": {"a": 16.115, "b": 5.927, "c": 6.269, "beta": 129.1}, "sites": [["Zn", "4i", 0.0606, 0, 0.76], ["In", "4i", 0.3378, 0, 1.015], ["Ga", "4g", 0, 0.279, 0], ["Ga", "4i", 0.1909, 0, 0.2886], ["Ga", "8j", 0.1385, 0.2469, 0.554]], "relaxed_in": "r²SCAN", "starting_structure": "a calculated one from the Alexandria database"}, "values": {"unscreened_plasma_energy_of_free_electrons_eV": 6.93, "least_unscreened_plasma_energy_over_polarisations_eV": 6.12, "polarisation_of_plasmon_and_onset": "in the direction in which the crystal conducts best", "lowest_plasmon_eV": 12.81, "interband_onset_eV": null, "reflectance_percent": {"450 nm": 85, "550 nm": 84, "633 nm": 84, "650 nm": 85}, "permittivity_at_633_nm": {"ε1": -39, "ε2": 28}, "interband_ε2": {"0.5 eV": 234, "0.75 eV": 143, "1 eV": 91, "1.25 eV": 61, "1.5 eV": 47, "2 eV": 26, "3 eV": 9.5, "5 eV": 1.9}, "plasmonic_quality_−ε1/ε2_at_633_nm": 1.4, "colour_CIELAB": {"L*": 94, "a*": 0, "b*": 0, "C*": 0}, "sunlight_absorbed_by_an_opaque_piece_percent": 15, "daylight_through_a_10_nm_film_percent": 10, "width_of_hyperbolic_range_eV": 0.0, "absorption_of_a_small_sphere_in_water_um2_per_um3": {"400 to 700 nm": 4.6, "700 to 1350 nm": 1.3}, "mean_interband_ε2_from_800_to_2500_nm": 104}, "ground_state": {"method": "r²SCAN", "program": "dft", "energy_above_hull_meV_per_atom": 95, "magnetic_order": "none"}, "notes_on_the_results": {"notes": ["The free electrons' plasma energy is 6.93 eV (8.1 along b, 6.4 at 15° from c and 6.1 at 54° from a). The plasmon is given for light polarised in the direction in which the crystal conducts best. With the transitions between bands, the lowest plasmon lies at 12.81 eV, where that polarisation's ε₁ rises through zero and ε₂, with the free electrons' part, is 0.17.", "For light polarised in the direction in which the crystal conducts best, the ε₂ of the transitions between bands is already over 1 at 0.3 eV, the lowest energy that is looked at, so no onset is given. A clear window, in which it stays under 1 just above the plasmon, is looked for only where the plasmon lies under 5 eV.", "At 633 nm, by axis, ε is −48 + 18i along b, −38 + 31i at 53° from a and −33 + 34i at 14° from c. Depending on the polarisation, the reflectance runs from 80 to 90%, a contrast of 10 points.", "The absorption of a small sphere of it in water has no strong, clear peak between 0.5 and 5 eV, but rises to 50 μm² per μm³ by 5 eV. The sphere's plasmon needs ε₁ near −3.5 and a small ε₂.", "The remaining notes are on the crystal's structure and ground state.", "The crystal's relaxation moved far from the starting structure."]}, "run_times": {"this_property": ["r²SCAN single point with independent-particle optics (12 atoms, 288 k-points, 144-point k-mesh for the optics, 147 bands, k·p interpolation between the k-points): 45 s on 16 vCPUs (AMD EPYC)."]}}